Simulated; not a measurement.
{"material": "amorphous Ti₇₂Al₂₂Zr₆ oxide", "family": "amorphous high-κ oxides", "design": {"base": "Ti", "second": "Zr", "second_percent": 6, "third": "Al", "third_percent": 22, "fourth": null, "fourth_percent": 0, "nitrogen": 0}, "nominal_atomic_percent": {"Al": 7.61, "O": 65.4, "Ti": 24.91, "Zr": 2.08}, "method": "One cell of this glass, which learned potentials quenched from the melt and DFT then relaxed. One cell's values scatter about the glass's. Springs kept the hot anions from pairing. So fast a quench leaves more disorder than a real glass has, and the composition may really crystallise or unmix. VASP then calculated the cells in r²SCAN+rVV10 at one k-point, without spin. A cell counts as relaxed if no force is over 0.15 eV/Å. A learned potential proposes how the ions follow a strain or a field, and directions in which it slides are pinned. That can leave one cell's modulus a fifth too high. The moduli are Voigt's averages, an upper bound. Neighbours are counted within 1.32 times the cation's usual distance to its three nearest anions, and their means are over the cations. The mean bond length averages each kind of bond's median. The formation energy is from the elements' crystals and molecules, whose runs had their own cutoff and k-meshes, with no correction. The electrons' responses are plain r²SCAN's. The spectrum is of independent electrons on a finer mesh, with the empty bands raised by HSE06's shift. Tauc's line is fitted where α is 30,000 to 200,000 per cm, and no gap is given where it ends well below the cells' lowest transitions. The index is at 633 nm, from ε∞ in a finite field, with that spectrum's dispersion.", "check_against_measurements": {"summary": "Against measurements on dense films and bulk glasses of oxides and oxynitrides, this method's mean error, and its root-mean-square error in a change, were: density 1% low and 5% (45 cases); Young's modulus 18% low and 21% (29 cases); index 1% high and 3% (34 cases); dielectric constant κ 3% low and 37% (76 cases); Tauc gap 13% low and 23% (31 cases, and 1 with no value). Over amorphous materials of all sorts, they were 1% high and 2% for 50 bond lengths, and 1% high and 13% for 53 coordination numbers. No formation energy or thermal conductivity was compared.", "properties": {"density": {"bar": "met", "least_change_taken_as_resolved": "12%"}, "Young's modulus": {"bar": "missed, with an error in a change of 21% (23% among films), against a bar of 11% and 64% for predicting no change", "least_change_taken_as_resolved": "26%"}, "refractive index": {"bar": "missed, with an error in a change of 4.1% among films, against a bar of 3.5% and 19% for predicting no change", "least_change_taken_as_resolved": "7%"}, "dielectric constant κ": {"bar": "missed, with an error in a change of 37% (45% among films), against a bar of 15% and 90% for predicting no change", "least_change_taken_as_resolved": "57%"}, "Tauc gap": {"bar": "missed, with an error in a change of 23%, against a bar of 9% and 39% for predicting no change", "least_change_taken_as_resolved": "26%"}, "mean bond length": {"bar": "missed, with an error in a change of 2.7% among films, against a bar of 2% and 22% for predicting no change", "least_change_taken_as_resolved": "4%"}, "mean coordination number": {"bar": "missed, with an error in a change of 13% (15% among films), against a bar of 10% and 69% for predicting no change", "least_change_taken_as_resolved": "17%"}}}, "atoms_in_the_cell": {"Al": 8, "O": 66, "Ti": 25, "Zr": 2}, "density_g_per_cm3": 3.955, "youngs_modulus_gpa": 134.78, "mean_coordination": 5.657, "mean_bond_length_angstrom": 1.939, "formation_energy_ev_per_atom": -3.282, "static_dielectric_constant": 27.267, "refractive_index": 2.303, "tauc_gap_ev": 3.879, "bulk_modulus_gpa": 114.96, "shear_modulus_gpa": 51.656, "electronic_dielectric_constant": 5.014, "hse06_gap_between_levels_at_gamma_ev": 4.06, "failures": [], "structure_from_the_learned_potential": {"cubic_cell_side_angstrom": 10.371, "positions_angstrom": {"Al": [[9.826, 3.443, 0.082], [0.333, 10.067, 3.291], [4.776, 9.929, 4.592], [5.333, 8.615, 6.979], [7.353, 0.187, 5.978], [0.54, 7.325, 1.987], [6.378, 6.814, 4.433], [10.319, 10.259, 6.403]], "O": [[7.035, 1.23, 2.043], [0.513, 4.08, 9.036], [2.943, 1.92, 6.722], [9.735, 8.517, 5.844], [2.402, 7.564, 2.289], [10.118, 5.87, 5.039], [8.366, 2.817, 9.592], [3.603, 0.772, 0.883], [6.505, 6.048, 8.486], [6.571, 10.363, 4.457], [8.677, 3.67, 6.761], [3.525, 4.4, 7.787], [8.101, 8.181, 9.207], [7.109, 6.23, 1.038], [4.769, 10.203, 6.391], [6.187, 0.867, 9.926], [3.73, 8.669, 0.582], [9.92, 2.821, 4.137], [9.598, 6.229, 2.638], [8.936, 0.861, 5.674], [5.074, 2.735, 5.629], [4.821, 3.83, 3.089], [2.171, 2.244, 9.208], [0.63, 2.537, 0.991], [3.726, 0.998, 4.176], [1.061, 0.093, 9.648], [10.165, 8.457, 0.86], [3.147, 9.059, 4.01], [6.731, 8.852, 0.978], [8.636, 3.282, 1.719], [8.606, 0.207, 10.138], [0.33, 7.853, 8.574], [4.926, 6.494, 0.223], [2.105, 2.765, 3.31], [5.669, 5.384, 5.631], [0.461, 1.56, 7.227], [2.513, 5.445, 4.0], [3.212, 9.395, 8.629], [2.464, 6.683, 9.3], [4.179, 1.171, 8.637], [7.058, 5.212, 3.336], [1.541, 9.64, 6.951], [6.847, 1.105, 7.419], [0.954, 0.471, 4.767], [1.538, 0.029, 2.041], [7.561, 8.011, 3.489], [9.177, 5.142, 0.041], [6.111, 3.742, 0.769], [7.121, 8.987, 6.885], [0.185, 8.335, 3.464], [6.013, 3.619, 7.914], [5.157, 8.028, 5.119], [4.351, 7.155, 7.43], [9.206, 9.8, 7.842], [1.269, 3.612, 5.956], [7.34, 2.67, 4.333], [3.444, 4.966, 1.252], [9.131, 6.085, 8.019], [2.367, 7.171, 5.634], [5.118, 9.654, 2.717], [5.718, 8.945, 8.894], [9.054, 0.221, 2.969], [4.943, 6.558, 3.116], [7.835, 6.89, 5.706], [1.322, 5.752, 7.425], [1.073, 6.146, 0.72]], "Ti": [[4.509, 10.164, 9.832], [7.008, 9.71, 2.664], [9.814, 2.578, 5.985], [2.335, 1.73, 4.853], [0.39, 6.005, 9.275], [5.456, 5.308, 1.636], [8.362, 5.208, 1.912], [3.045, 4.162, 2.855], [3.047, 6.769, 0.588], [8.61, 2.042, 3.204], [9.932, 9.311, 9.73], [8.679, 7.786, 7.274], [1.324, 5.496, 5.594], [7.435, 10.123, 8.821], [5.994, 3.808, 4.526], [9.184, 7.375, 4.412], [1.751, 1.281, 0.504], [1.943, 3.526, 7.829], [3.311, 9.586, 2.124], [5.184, 1.978, 7.271], [2.312, 0.638, 8.017], [5.087, 5.392, 7.448], [7.052, 2.204, 0.516], [3.446, 7.285, 4.088], [6.55, 7.557, 10.154]], "Zr": [[7.903, 4.473, 8.412], [2.265, 7.811, 7.593]]}}, "structure_relaxed_by_dft": {"cubic_cell_side_angstrom": 10.363, "positions_angstrom": {"Al": [[9.827, 3.444, 0.091], [0.328, 10.064, 3.299], [4.799, 9.904, 4.575], [5.335, 8.613, 6.971], [7.369, 0.183, 5.971], [0.529, 7.317, 1.997], [6.376, 6.805, 4.421], [10.322, 10.253, 6.406]], "O": [[7.011, 1.229, 2.041], [0.51, 4.081, 9.036], [2.951, 1.893, 6.716], [9.721, 8.517, 5.847], [2.388, 7.543, 2.312], [10.13, 5.869, 5.039], [8.373, 2.814, 9.584], [3.608, 0.785, 0.889], [6.493, 6.038, 8.489], [6.585, 10.355, 4.448], [8.689, 3.66, 6.748], [3.506, 4.391, 7.747], [8.093, 8.19, 9.19], [7.107, 6.238, 1.037], [4.774, 10.213, 6.377], [6.183, 0.88, 9.919], [3.699, 8.681, 0.591], [9.898, 2.83, 4.116], [9.588, 6.214, 2.648], [8.946, 0.862, 5.666], [4.995, 2.76, 5.604], [4.798, 3.84, 3.068], [2.171, 2.239, 9.211], [0.664, 2.586, 1.012], [3.758, 0.974, 4.109], [1.061, 0.099, 9.669], [10.148, 8.45, 0.87], [3.141, 9.052, 4.015], [6.709, 8.867, 0.952], [8.625, 3.259, 1.722], [8.592, 0.21, 10.145], [0.318, 7.856, 8.565], [4.918, 6.516, 0.232], [2.1, 2.738, 3.334], [5.644, 5.397, 5.618], [0.484, 1.562, 7.227], [2.526, 5.411, 3.998], [3.213, 9.391, 8.636], [2.465, 6.67, 9.286], [4.181, 1.165, 8.627], [7.031, 5.205, 3.326], [1.548, 9.629, 6.948], [6.845, 1.106, 7.402], [0.955, 0.478, 4.77], [1.531, 0.041, 2.053], [7.562, 7.998, 3.474], [9.175, 5.14, 0.068], [6.124, 3.763, 0.757], [7.12, 8.984, 6.882], [0.181, 8.333, 3.472], [6.012, 3.618, 7.872], [5.171, 8.038, 5.111], [4.355, 7.16, 7.422], [9.203, 9.81, 7.843], [1.276, 3.6, 5.957], [7.305, 2.662, 4.355], [3.446, 4.97, 1.236], [9.116, 6.074, 8.024], [2.379, 7.156, 5.628], [5.126, 9.611, 2.712], [5.711, 8.95, 8.877], [9.042, 0.218, 2.964], [4.935, 6.552, 3.114], [7.827, 6.871, 5.699], [1.298, 5.758, 7.42], [1.081, 6.155, 0.727]], "Ti": [[4.521, 10.154, 9.843], [7.015, 9.703, 2.643], [9.836, 2.579, 5.963], [2.384, 1.693, 4.852], [0.389, 6.017, 9.266], [5.447, 5.301, 1.637], [8.362, 5.194, 1.898], [3.015, 4.14, 2.825], [3.031, 6.773, 0.595], [8.576, 2.033, 3.221], [9.922, 9.316, 9.731], [8.68, 7.779, 7.281], [1.339, 5.483, 5.594], [7.426, 10.121, 8.81], [5.965, 3.81, 4.519], [9.172, 7.362, 4.409], [1.758, 1.299, 0.529], [1.927, 3.513, 7.833], [3.306, 9.596, 2.145], [5.147, 1.94, 7.23], [2.313, 0.626, 8.032], [5.077, 5.38, 7.441], [7.05, 2.207, 0.516], [3.442, 7.271, 4.08], [6.54, 7.532, 10.145]], "Zr": [[7.89, 4.448, 8.392], [2.271, 7.799, 7.588]]}}, "run_times": ["melt and quench on the learned potential PET-MAD-S 1.6 (with VASP's single points, to correct its pressure), 6 runs (99 to 104 atoms): 9,390 to 10,604 s each on 4 vCPUs (AMD EPYC).", "r²SCAN+rVV10 relaxation in VASP, 6 runs (99 to 104 atoms): 295 to 2,698 s each on 16 vCPUs (AMD EPYC, Intel Xeon).", "r²SCAN response to a field in VASP, 4 runs (101 to 104 atoms): 1,809 to 2,484 s each on 16 vCPUs (AMD EPYC).", "r²SCAN+rVV10 force constants in VASP, 4 runs (101 to 104 atoms): 826 to 5,542 s each on 16 vCPUs (AMD EPYC).", "r²SCAN+rVV10 elastic constants in VASP, 6 runs (99 to 104 atoms): 1,132 to 4,768 s each on 16 vCPUs (AMD EPYC, Intel Xeon).", "HSE06 levels in VASP, 4 runs (101 to 104 atoms): 165 to 607 s each on 16 vCPUs (AMD EPYC, Intel Xeon).", "r²SCAN optical spectrum in VASP, 4 runs (101 to 104 atoms): 522 to 1,283 s each on 16 vCPUs (AMD EPYC, Intel Xeon)."]}